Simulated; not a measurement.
{"formula": "BaIrO3", "space_group": "C2/c", "property": "magnetic moments under pressure", "method": {"name": "r²SCAN, from cells of slightly less and more volume with the shape and atoms relaxed, at 0 K", "program": "dft", "known_error": "In our tests of r²SCAN on three strongly magnetic metals, the net moment's fall with pressure was within 12% of the measured one in two of them, but three times too small in YFe₂, and in 29 crystals whose d ln m/d ln V was 1 or more, another meta-GGA found no magnetic order in half, and typically differed by a factor of two in the rest."}, "notes": ["The values leave out spin–orbit coupling.", "The remaining notes are on the crystal's structure and ground state.", "The measured crystal that matches it was made under high pressure, and may be only metastable at normal pressure.", "A real form can lie above another if it is made at high pressure or temperature. DFT can also misrank two forms, as r²SCAN puts rutile above anatase, and hcp Co above bcc.", "Without a U, r²SCAN can turn an insulating oxide or halide with moments into a metal.", "The magnetic orders were compared without spin–orbit coupling, which is strong on Ir, and can change which is lowest.", "r²SCAN can give a metal moments that are too large, or that the real one lacks, and can choose the wrong order."], "caution": "Some of these results are doubtful; see the notes after them.", "values": {"log_moment_slope_with_log_volume": 0.49, "hydrostatic_bulk_modulus_GPa": 139}, "structure": {"cell": {"a": 5.76, "b": 9.903, "c": 14.415, "beta": 91.91}, "sites": [["Ba", "4e", 0, 0.0039, 0.25], ["Ba", "8f", 0.0099, 0.3335, 0.5937], ["Ir", "4a", 0, 0, 0], ["Ir", "8f", 0.0102, 0.335, 0.1546], ["O", "4e", 0, 0.4858, 0.25], ["O", "8f", 0.0465, 0.1551, 0.0872], ["O", "8f", 0.2021, 0.0888, 0.9076], ["O", "8f", 0.2197, 0.4098, 0.4428], ["O", "8f", 0.2765, 0.2367, 0.7425]], "relaxed_in": "r²SCAN", "starting_structure": "a measured one from the Crystallography Open Database"}, "ground_state": {"method": "r²SCAN", "program": "dft", "energy_above_hull_meV_per_atom": 36, "magnetic_order": "ferromagnetic"}, "notes_on_the_results": {"notes": ["With 2% less and more volume (steps of 0.02 in ln V), and the shape and atoms relaxed, in the same magnetic order, the pressure changes by +2.84 and −2.73 GPa, which is a bulk modulus of 139 GPa. Each 1% of volume changes a by 0.40%, b by 0.28% and c by 0.33%, and the angles too.", "The integral of the spin density's size, which is 0.20 μB per atom, changes by −1.04% when squeezed and by +0.92% when stretched, so d ln m/d ln V is 0.49. The net moment changes by −0.009 and +0.008 μB per formula unit.", "Its elastic constants didn't settle whether the structure is mechanically stable, and these results are for it with its symmetry kept.", "The remaining notes are on the crystal's structure and ground state.", "The crystal lies 36 meV per atom above another structure of this formula, one from our own calculations in space group Pnma.", "Spin–orbit coupling takes the ground state's density of states at the Fermi level from 0.40 to 0.48 per eV per atom.", "Spin–orbit coupling takes the ground state's largest spin moment from 0.64 to 0.29 μB."]}, "run_times": {"this_property": ["r²SCAN relaxation in a fixed cell, 9 runs (30 atoms, 252 k-points, spin-polarised): from 2.6 min (4 steps) to 13 min (7 steps) on 16 vCPUs (AMD EPYC), summing to 38 min."]}}